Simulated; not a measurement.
{"formula": "MgAl2O4", "space_group": "Pnma", "property": "Seebeck coefficient against doping and temperature", "of": {"carriers": "electrons"}, "method": {"name": "Boltzmann equation at a constant relaxation time, on HSE06's bands with spin–orbit coupling, as our own script fitted them to its levels and r²SCAN's", "program": "The DFT code and BoltzTraP2 26.3.1", "known_error": "In our only tests with gaps over 1 eV in r²SCAN, on three oxides and TiCoSb, whose gaps reach 2.2 eV, it fell short of all 14 measured coefficients, typically by a third. Our checks add no k-points between the lines that a note describes, so a value can occasionally be off by several times what they show, above all where many bands cross near an edge, as in a supercell."}, "notes": ["Each mass is that of one parabolic band with as many electrons and the same conductivity or Seebeck coefficient.", "The values without an axis are for grains of all orientations side by side.", "While one sign of carrier conducts, the coefficient depends on how the relaxation time changes with energy, and not on its length. The second set of values has scattering in proportion to the density of states, which in doped crystals missed measurements by more, nearly always falling short, and sometimes had the wrong sign.", "The highest power factor is sought among the dopings of 10¹⁷ to 10²¹ per cm³ that give the coefficient the carriers' own sign, and leave the Fermi level within 0.5 eV of the gap.", "Doping only moves the Fermi level in the static crystal's bands, which is crude at 10²¹ per cm³. Phonon drag and polarons are left out, and whether the crystal can be so doped or so heated isn't calculated.", "The remaining notes are on the crystal's structure and ground state.", "The measured crystal that matches it was made under high pressure, and may be only metastable at normal pressure.", "A real form can lie above another if it is made at high pressure or temperature. DFT can also misrank two forms, as r²SCAN puts rutile above anatase, and hcp Co above bcc.", "The gap in r²SCAN is typically 20 to 30% too narrow, by our tests."], "values": {"net_doping_per_cm3": [1e+18, 1e+19, 1e+20, 1e+21], "seebeck_coefficient_microvolt_per_K": {"300 K": [-371, -183, -53, null], "600 K": [-460, -266, -101, null], "900 K": [-513, -317, -139, null]}, "seebeck_coefficient_with_scattering_by_density_of_states_microvolt_per_K": {"300 K": [-327, -145, -33, null], "600 K": [-414, -221, -68, null], "900 K": [-465, -270, -98, null]}, "seebeck_coefficient_by_axis_microvolt_per_K": {"a": {"300 K": [-371, -183, -54, null], "600 K": [-460, -266, -100, null], "900 K": [-513, -317, -139, null]}, "b": {"300 K": [-371, -183, -54, null], "600 K": [-460, -266, -101, null], "900 K": [-514, -318, -140, null]}, "c": {"300 K": [-370, null, -53, null], "600 K": [-460, -265, -100, null], "900 K": [-513, -317, -139, null]}}, "conductivity_over_relaxation_time_1e18_per_ohm_m_s": {"300 K": [0.072, 0.72, 6.9, null], "600 K": [0.071, 0.71, 6.8, null], "900 K": [0.069, 0.69, 6.7, null]}, "conductivity_over_relaxation_time_by_axis_1e18_per_ohm_m_s": {"a": {"300 K": [0.073, 0.72, 6.9, null], "600 K": [0.071, 0.71, 6.8, null], "900 K": [0.069, 0.69, 6.7, null]}, "b": {"300 K": [0.074, 0.74, 7.0, null], "600 K": [0.072, 0.72, 6.9, null], "900 K": [0.071, 0.7, 6.8, null]}, "c": {"300 K": [0.071, null, 6.7, null], "600 K": [0.069, 0.69, 6.6, null], "900 K": [0.067, 0.67, 6.5, null]}}, "fermi_level_above_the_conduction_band_bottom_eV": {"300 K": [-0.04, 0.03, 0.2, null], "600 K": [-0.15, -0.02, 0.19, null], "900 K": [-0.27, -0.08, 0.17, null]}, "conductivity_mass_in_electron_masses": {"300 K": [0.39, 0.39, 0.41, null], "600 K": [0.4, 0.4, 0.42, null], "900 K": [0.41, 0.41, 0.42, null]}, "seebeck_mass_in_electron_masses": {"300 K": [0.38, 0.38, 0.39, null], "600 K": [0.39, 0.39, 0.39, null], "900 K": [0.39, 0.39, 0.39, null]}, "highest_power_factor_over_relaxation_time_1e10_W_per_m_K2_s": {"300 K": null, "600 K": 7.1, "900 K": 13}, "doping_at_that_power_factor_per_cm3": {"300 K": null, "600 K": 6e+19, "900 K": 1e+20}, "seebeck_coefficient_at_that_power_factor_microvolt_per_K": {"300 K": null, "600 K": -136, "900 K": -134}, "gap_of_these_bands_eV": 7.14}, "structure": {"cell": {"a": 8.661, "b": 2.784, "c": 9.932}, "sites": [["Mg", "4c", 0.2451, 0.25, 0.1524], ["Al", "4c", 0.0585, 0.25, 0.3834], ["Al", "4c", 0.0868, 0.25, 0.8967], ["O", "4c", 0.0883, 0.25, 0.5706], ["O", "4c", 0.2992, 0.25, 0.8315], ["O", "4c", 0.3799, 0.25, 0.5292], ["O", "4c", 0.4638, 0.25, 0.2838]], "relaxed_in": "r²SCAN", "starting_structure": "a measured one from the Crystallography Open Database"}, "ground_state": {"method": "r²SCAN", "program": "dft", "energy_above_hull_meV_per_atom": 90, "magnetic_order": "none"}, "notes_on_the_results": {"notes": ["The bands are r²SCAN's, corrected by a fit to HSE06's own levels at 41 k-points. Near the edges the fit misses a point that is left out of it by about 2 meV, on average.", "The bands have a gap of 7.14 eV, against a gap of 6.24 eV in r²SCAN with spin–orbit coupling.", "Within 0.3 eV of their bottom, the conduction bands have minima at Γ (one valley).", "The sums count the calculated bands' states within 1.2 eV of the band edges, with BoltzTraP2's limit on the Fermi function's argument (fd._FD_XMAX) set to 60. For the second set, our script finds the mean squared velocity at each energy in bins of 0.005 meV, on up to eight randomly shifted k-meshes.", "BoltzTraP2 interpolated the bands from 351 k-points that symmetry leaves distinct, and misses further points near the edges by about 1 meV. The crystal's lattice planes lie up to 9.9 Å apart, so each k-point near a band edge was put on a line of 12 across the zone, at right angles to those planes. As a check, the sums were repeated with lines of half as many, and with a Fourier series that is smoother from one line to the next, each time with other random shifts. That changes the given tables of Seebeck coefficients and conductivities by 5% or less, with a coefficient's size taken as at least 86 μV/K and at most 500. Any that it changes by over 5%, or doesn't give, is null, as is an axis's coefficient wherever its conductivity is. So is any mass or power factor that rests on one, or itself changes by over 10%, or whose best doping isn't settled.", "A Seebeck coefficient is also null where the Fermi level would lie over 0.5 eV beyond the gap, which wasn't calculated.", "The remaining notes are on the crystal's structure and ground state.", "The crystal lies 90 meV per atom above another structure of this formula, a measured one (COD 9005807) in space group Fd-3m."]}, "run_times": {"this_property": ["r²SCAN+SOC single point with band energies, 7 runs (28 atoms, 40 k-points): from 15 s (bands at 11 k-points) to 91 s (bands at 76 k-points) on 16 vCPUs, summing to 6.2 min.", "Gaussian-process model of a hybrid's correction to the bands, 3 runs: 1 to 2 s each on 4 vCPUs (AMD EPYC), summing to 5 s.", "HSE06+SOC single point with band energies, 3 runs (28 atoms, 24 k-points, light settings): from 95 s to 1.9 min (both of those: bands at 9 k-points) on 32 vCPUs (AMD EPYC), summing to 5.3 min.", "BoltzTraP2, band interpolation and Boltzmann transport, 3 runs (28 atoms, 19 bands): from 23 s to 28 s (both of those: 351 irreducible k-points) on 4 vCPUs (AMD EPYC), summing to 75 s.", "BoltzTraP2, band interpolation and search for valleys (28 atoms, 19 bands, 131 irreducible k-points): 2 s on 4 vCPUs (AMD EPYC).", "Together these used 4.6 vCPU-hours."]}}